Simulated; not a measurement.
{"formula": "Ba2NiPdN", "space_group": "P4/mmm", "property": "orbital make-up of the electronic states", "method": {"name": "r²SCAN, with Löwdin's projections of the states", "program": "our DFT code", "known_error": "In our tests on 61 crystals, our DFT code and VASP agreed within 0.05 eV on a centre and 1 point on a share nine times in ten, but another choice of orbitals often changes a share by 10 to 60% of itself, and typically moves a centre by 0.1 eV, or by 0.3 for an early metal's d and 0.7 for a metal's p."}, "notes": ["Our DFT code projects the states on free atoms' orbitals, made orthogonal by Löwdin's method, and our own script averages over energy, so counts and shares are approximate.", "A shell's centre is the mean energy of the middle 80% of its filled states, over all its element's atoms, and its marks are the means around their 10% and 90% points. Its count includes its share of the bonds, so a formally empty shell has one too.", "What a shell has below the lowest energy that is counted, as in the 2s bands of N, O and F, is left out, so its count can be short.", "Energies are from the Fermi level, and states are counted down to −12 eV, or −17 for Ba 5p. A shell may have gaps between its marks, so its centre is a mean and needn't be a level. Weight in a distant band can pull a mark far out, and the centre too.", "Densities of states are of both spins, and are converged to about 5%, except beside narrow peaks and in dips. Those at the Fermi level are averaged over about 0.1 eV, so beside a steep edge they take in its tail.", "The rest of the states lies in shells that aren't named, such as most elements' outer s, or in no orbital, as between the atoms. Most metals' empty p shells aren't projected on, so their neighbours' counts and shares take in part of that weight.", "The empty d shell of Ba is projected on for the shares, and not for the counts.", "The d shell of Ba is wide enough to take in part of the neighbours' states, so its weight at the Fermi level can be too high.", "These states are calculated without spin–orbit coupling, which would split Ba 5p."], "values": {"filled_shells": {"Ba 5p": {"electrons_per_atom": 6.0, "centre_eV": -13.44, "lower_mark_eV": -14.4, "upper_mark_eV": -12.8}, "Ni 3d": {"electrons_per_atom": 8.6, "centre_eV": -2.18, "lower_mark_eV": -4.4, "upper_mark_eV": -1.1}, "Pd 4d": {"electrons_per_atom": 9.7, "centre_eV": -2.09, "lower_mark_eV": -2.5, "upper_mark_eV": -1.6}, "N 2p": {"electrons_per_atom": 4.4, "centre_eV": -3.71, "lower_mark_eV": -5.9, "upper_mark_eV": -1.1}}, "states_at_the_fermi_level_per_eV_per_atom": 0.35, "mean_states_per_eV_per_atom_in_ranges_from_the_fermi_level": {"−1.5 to 0 eV": 0.53, "−0.3 to 0 eV": 0.48, "0 to 0.3 eV": 0.33, "0 to 1.5 eV": 0.42}, "shares_at_the_fermi_level_percent": {"Ba 5d": 32, "Ni 3d": 32, "N 2p": 19, "Pd 4d": 9, "the rest": 9}, "states_at_the_fermi_level_per_eV_per_atom_of_its_element": {"Ba 5d": 0.28, "Ni 3d": 0.55, "Pd 4d": 0.15, "N 2p": 0.32}}, "structure": {"cell": {"a": 5.707, "c": 3.529}, "sites": [["Ba", "2e", 0, 0.5, 0.5], ["Ni", "1a", 0, 0, 0], ["Pd", "1c", 0.5, 0.5, 0], ["N", "1b", 0, 0, 0.5]], "relaxed_in": "r²SCAN", "starting_structure": "a calculated one from the Alexandria database"}, "ground_state": {"method": "r²SCAN", "program": "our DFT code", "energy_above_hull_meV_per_atom": 52, "magnetic_order": "none"}, "notes_on_the_results": {"notes": ["Within 1.5 eV of the Fermi level the density of states, per eV and atom and averaged over about 0.1 eV, is highest (1.41) at the lower end of that range. Within 1.5 eV of the Fermi level it is lowest (0.24) at +0.65 eV."]}, "run_times": {"this_property": ["Our DFT code, r²SCAN single point with density of states, 2 runs (5 atoms, 360 k-points, 2,736-point k-mesh for the density of states): 33 to 35 s each on 4 vCPUs (AMD EPYC).", "Of these, the runs added for the analysis of the shells (methods run: r²SCAN) used 2.2 vCPU-minutes.", "Of these, the runs added for the analysis of the Fermi level (methods run: r²SCAN) used 2.3 vCPU-minutes.", "A calculation may also rest on runs that weren't added for it."]}}